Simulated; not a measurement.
{"material": "amorphous Si₇₆Al₂₄ oxide", "nominal_atomic_percent": {"Al": 8.33, "O": 65.28, "Si": 26.39}, "how_its_cells_were_made": "The learned potential PET-MAD-S 1.6 cooled 6 melts of about 98 atoms (starting temperature 4000 to 4500 K) at 89 to 99 K/ps, with its pressure corrected to DFT's, to 45% of their starting temperature, and then to 300 K in a few ps. VASP, in r²SCAN+rVV10 without spin, then relaxed each glass's atoms and volume at 0 K. Springs kept the hot anions from pairing. So fast a quench leaves more disorder than a real glass has, and the composition may really crystallise or unmix.", "cell": "Number 1 of 6. One cell's values scatter about the glass's.", "atoms_in_the_cell": {"Al": 8, "O": 64, "Si": 26}, "structure": {"method": "A learned potential's quench, last relaxed in r²SCAN+rVV10 by our DFT code.", "cubic_cell_side_angstrom": 11.342, "positions_angstrom": {"Al": [[3.38, 3.73, 0.06], [10.99, 8.14, 0.4], [2.17, 8.72, 1.12], [4.38, 2.48, 4.2], [11.26, 4.08, 4.41], [8.71, 7.46, 3.67], [6.91, 6.13, 9.66], [3.36, 0.47, 6.42]], "O": [[7.74, 10.57, 4.67], [9.88, 11.27, 8.85], [6.39, 9.41, 6.71], [4.9, 3.4, 0.73], [10.07, 6.85, 1.04], [5.73, 2.68, 3.18], [8.25, 2.07, 8.72], [4.5, 7.69, 7.48], [3.4, 7.74, 1.77], [5.31, 9.59, 4.36], [5.35, 9.61, 9.11], [0.49, 8.75, 1.95], [7.66, 7.46, 8.84], [2.53, 0.54, 9.45], [9.42, 0.52, 3.07], [3.95, 10.34, 7.06], [10.25, 9.35, 10.79], [6.07, 3.12, 7.68], [1.0, 4.69, 3.28], [7.74, 6.13, 0.02], [7.22, 4.08, 1.55], [2.71, 6.73, 9.09], [1.32, 7.54, 11.26], [1.78, 0.25, 5.74], [0.15, 2.63, 10.3], [0.69, 0.48, 3.28], [10.59, 2.57, 4.12], [7.91, 6.36, 2.64], [7.55, 4.6, 9.24], [8.53, 3.93, 6.91], [9.42, 9.23, 3.06], [0.53, 0.31, 11.24], [2.81, 2.76, 3.56], [9.99, 8.77, 8.21], [6.66, 1.48, 1.08], [2.47, 10.01, 0.05], [7.45, 11.13, 9.73], [5.1, 0.92, 9.54], [10.88, 4.72, 5.89], [5.55, 6.24, 1.4], [5.63, 10.55, 0.14], [9.91, 4.5, 11.07], [10.88, 2.08, 1.55], [3.39, 3.04, 9.83], [0.46, 9.55, 4.47], [4.34, 0.75, 4.89], [5.22, 6.26, 9.61], [3.72, 1.98, 7.53], [0.84, 9.99, 9.21], [10.63, 4.27, 8.46], [3.46, 5.18, 2.65], [9.34, 1.23, 10.99], [1.01, 5.1, 10.24], [9.51, 6.38, 7.27], [2.08, 3.49, 1.14], [10.45, 7.25, 3.92], [7.5, 8.01, 4.76], [7.39, 10.47, 2.07], [2.82, 10.31, 3.66], [4.91, 0.02, 2.46], [4.51, 3.49, 5.57], [3.24, 5.66, 0.11], [4.07, 4.94, 7.66], [9.92, 6.75, 9.85]], "Si": [[10.75, 1.44, 3.02], [9.21, 7.39, 8.49], [6.17, 11.32, 1.44], [5.01, 9.25, 7.57], [8.71, 0.78, 9.56], [4.61, 3.51, 7.12], [1.43, 10.88, 4.35], [6.74, 9.35, 5.15], [11.08, 4.14, 9.98], [6.09, 2.9, 1.65], [11.0, 8.66, 3.41], [9.88, 4.81, 7.12], [9.41, 6.02, 11.2], [5.88, 10.89, 9.93], [8.48, 10.61, 3.24], [4.37, 10.78, 3.84], [10.55, 9.85, 9.27], [3.95, 6.25, 1.56], [7.59, 3.43, 8.15], [7.05, 5.68, 1.52], [1.63, 10.87, 10.33], [2.03, 6.3, 10.46], [2.3, 3.98, 2.66], [10.88, 1.57, 0.03], [4.17, 6.4, 8.42], [3.69, 1.62, 9.21]]}}, "density": {"method": "The volume that VASP's r²SCAN+rVV10 gave after the learned potential's quench.", "known_error": "It was 4% from the measured density (root mean square) in 45 oxide glasses and dense films.", "g_per_cm3": 2.24}, "thermal_conductivity": {"method": "Calculated by the harmonic theory of Allen and Feldman, in r²SCAN+rVV10 without spin, by our plane-wave PAW DFT code. That relaxed the cell's atoms again at its volume, to 0.003 eV/Å, and found its force constants by perturbation theory, at 500 eV and Γ. They were interpolated to 4×4×4 wavevectors, with the long-ranged forces of the Born charges. A mode's diffusivity sums its couplings to the others by the heat flux, and we gave that sum's delta function a Gaussian's standard deviation of 1.5 meV, which is four spacings of the lower half of the modes. The modes have Bose–Einstein statistics, and the structure is frozen at every temperature. Anharmonicity, the long free paths of sound waves, any electrons' heat and a film's interfaces are left out.", "known_error": "It usually reads low, and it failed its check on films. For about 55 bulk oxide glasses at room temperature, it gave a median 0.8 of the measured value, and 0.65 to 1.1 for eight in ten. About a quarter of those were measured as diffusivities, which we multiplied by our own heat capacities. For 19 oxide and nitride films the median was 0.8 too, but that range was 0.5 to 1.6, and it predicted the changes between one laboratory's films no better than assuming none. In–Zn and In–Ga–Zn oxides read 0.45 to 0.75, and no oxide of Hf or Zr could be checked. Other temperatures are nearly unchecked, and the cold values can be much lower still, as Si₃N₄'s was at 100 K.", "at_300_k_w_per_m_k": 0.828, "along_x_y_and_z_at_300_k_w_per_m_k": [0.958, 0.788, 0.739], "by_temperature_w_per_m_k": {"100 K": 0.393, "150 K": 0.557, "200 K": 0.674, "250 K": 0.761, "300 K": 0.828, "400 K": 0.922, "500 K": 0.981, "600 K": 1.02}}, "dielectric_response": {"method": "Perturbation theory in r²SCAN+rVV10 by our DFT code, on a shifted 2×2×2 mesh, with the ions' part from the harmonic modes at Γ. One soft mode can dominate that part in a cell.", "known_error": "These weren't themselves checked against measurements. In 356 oxide cells both constants were a median 2% above those of a method in VASP, whose static constant erred by about 25% against measured oxides. That one was 1.6 to 1.8 times too high for five of nine films with much La or Zr, and only 0.4 to 0.6 of the four highest measured constants, those of Nb₂O₅, SrTa₂O₆, LaLuO₃ and a bismuth borate.", "electronic_dielectric_constant": 2.18, "static_dielectric_constant": 4.18, "mean_born_charges_e": {"Al": 2.61, "O": -1.61, "Si": 3.16}}, "run_times": ["r²SCAN+rVV10 relaxation, perturbation theory with a field and Allen–Feldman sums in our DFT code (98 atoms): 442 s on 16 vCPUs (AMD EPYC)."]}